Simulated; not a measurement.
{"formula": "Cd2SnSiP4", "space_group": "I-4", "property": "electronic permittivity and Born charges", "method": {"name": "HSE06 perturbation theory, with the ions held, on the structure from r²SCAN", "program": "dft", "known_error": "In our tests of HSE06 on 19 crystals without moments, the electronic permittivity was typically 2% from the measured one, and at worst 35% too low."}, "notes": ["The indices and the reflectance, at normal incidence, hold well below the gap and above the vibrations, and the polarisability is by Clausius and Mossotti's relation. A single permittivity is a mean over directions, and the single index and the reflectance follow from the mean electronic permittivity. The principal indices are listed lowest first, and the birefringence is their spread.", "Tensors have x along a and y in the plane of a and b, and a Born tensor is that of the atom at its site's listed position, with a row for each direction of the field. An element's sites are numbered in the structure's order.", "The structure's stability wasn't tested in HSE06.", "The values leave out spin–orbit coupling.", "The remaining notes are on the crystal's structure and ground state.", "The gap in r²SCAN is typically 20 to 30% too narrow, by our tests."], "structure": {"cell": {"a": 5.811, "c": 11.048}, "sites": [["Cd", "2a", 0, 0, 0], ["Cd", "2c", 0, 0.5, 0.25], ["Sn", "2b", 0, 0, 0.5], ["Si", "2d", 0, 0.5, 0.75], ["P", "8g", 0.2229, 0.2711, 0.6338]], "relaxed_in": "r²SCAN", "starting_structure": "a calculated one, made by putting other elements into a structure from the Materials Project or the Crystallography Open Database and relaxing it with the learned potential PET-OMat"}, "values": {"electronic_permittivity": 9.35, "refractive_index": 3.06, "principal_refractive_indices": [3.058, 3.058, 3.06], "birefringence": 0.002, "reflectance_below_the_gap": 0.257, "electronic_polarisability_Å3_per_formula_unit": 32.8, "electronic_permittivity_tensor": [[9.35, 0, 0], [0, 9.35, 0], [0, 0, 9.36]], "born_charges_e": [{"site": "Cd1", "mean": 2.05, "tensor": [[2.1, 0.02, 0], [-0.02, 2.1, 0], [0, 0, 1.94]]}, {"site": "Cd2", "mean": 2.08, "tensor": [[2.32, -0.11, 0], [0.11, 2.32, 0], [0, 0, 1.59]]}, {"site": "Sn", "mean": 2.68, "tensor": [[2.59, -0.09, 0], [0.09, 2.59, 0], [0, 0, 2.87]]}, {"site": "Si", "mean": 2.26, "tensor": [[2.22, 0.47, 0], [-0.47, 2.22, 0], [0, 0, 2.34]]}, {"site": "P", "mean": -2.27, "tensor": [[-2.26, 0.13, 0.28], [0.27, -2.35, -0.3], [0.3, -0.12, -2.19]]}]}, "ground_state": {"method": "r²SCAN", "program": "dft", "energy_above_hull_meV_per_atom": 4, "magnetic_order": "none"}, "run_times": {"this_property": ["HSE06 single point (8 atoms, 3×3×3 k-mesh): 14 s on 16 vCPUs (AMD EPYC).", "HSE06 DFPT permittivity and Born charges with their ground state (8 atoms, 3×3×3 k-mesh, 6×6×6 k-mesh for the field's response in a reduced basis, 2×2×2 k-mesh for the exact exchange in that response): 5.1 min on 32 vCPUs (Intel Xeon).", "Together these used 2.8 vCPU-hours."]}}